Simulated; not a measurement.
{"formula": "MgAg4Ga2", "space_group": "I4/mmm", "property": "orbital make-up of the electronic states", "method": {"name": "r²SCAN, with Löwdin's projections of the states", "program": "our DFT code", "known_error": "In our tests on 61 crystals, our DFT code and VASP agreed within 0.05 eV on a centre and 1 point on a share nine times in ten, but another choice of orbitals often changes a share by 10 to 60% of itself, and typically moves a centre by 0.1 eV, or by 0.3 for an early metal's d and 0.7 for a metal's p."}, "notes": ["Our DFT code projects the states on free atoms' orbitals, made orthogonal by Löwdin's method, and our own script averages over energy, so counts and shares are approximate.", "A shell's centre is the mean energy of the middle 80% of its filled states, over all its element's atoms, and its marks are the means around their 10% and 90% points. Its count includes its share of the bonds, so a formally empty shell has one too.", "Energies are from the Fermi level, and states are counted down to −12 eV, or −17 for Ga 4s and Ga 4p. A shell may have gaps between its marks, so its centre is a mean and needn't be a level. Weight in a distant band can pull a mark far out, and the centre too.", "Densities of states are of both spins, and are converged to about 5%, except beside narrow peaks and in dips. Those at the Fermi level are averaged over about 0.1 eV, so beside a steep edge they take in its tail."], "caution": "Some of these results are doubtful; see the notes after them.", "structure": {"cell": {"a": 6.859, "c": 5.296}, "sites": [["Mg", "2a", 0, 0, 0], ["Ag", "8h", 0.2983, 0.2983, 0], ["Ga", "4d", 0, 0.5, 0.25]], "relaxed_in": "r²SCAN", "starting_structure": "a calculated one from the Alexandria database"}, "values": {"filled_shells": {"Ag 4d": {"electrons_per_atom": 9.8, "centre_eV": -5.46, "lower_mark_eV": -6.5, "upper_mark_eV": -4.2}, "Ga 4s": {"electrons_per_atom": 1.3, "centre_eV": -7.02, "lower_mark_eV": -9.8, "upper_mark_eV": -1.7}, "Ga 4p": {"electrons_per_atom": 2.7, "centre_eV": -3.79, "lower_mark_eV": -7.6, "upper_mark_eV": -0.8}}, "states_at_the_fermi_level_per_eV_per_atom": 0.24, "mean_states_per_eV_per_atom_in_ranges_from_the_fermi_level": {"−1.5 to 0 eV": 0.28, "−0.3 to 0 eV": 0.25, "0 to 0.3 eV": 0.27, "0 to 1.5 eV": 0.31}, "shares_at_the_fermi_level_percent": {"Ga 4p": 31, "Ga 4s": 9, "Ag 4d": 9, "the rest": 51}, "states_at_the_fermi_level_per_eV_per_atom_of_its_element": {"Ag 4d": 0.037, "Ga 4s": 0.079, "Ga 4p": 0.26}}, "ground_state": {"method": "r²SCAN", "program": "our DFT code", "energy_above_hull_meV_per_atom": 94, "magnetic_order": "none"}, "notes_on_the_results": {"notes": ["Within 1.5 eV of the Fermi level the density of states, per eV and atom and averaged over about 0.1 eV, is highest (0.38) at +0.50 eV. Within 1.5 eV of the Fermi level it is lowest (0.21) at −0.85 eV.", "The rest of the states lies in shells that aren't named, such as most elements' outer s, or in no orbital, as between the atoms. At the Fermi level it is so large that the named shells are a poor description. Most metals' empty p shells aren't projected on, so their neighbours' counts and shares take in part of that weight.", "The remaining notes are on the crystal's structure and ground state.", "The crystal's relaxation began in space group C2/m with 7 atoms in the primitive cell, and ended within 0.03 Å of the higher symmetry of space group I4/mmm."]}, "run_times": {"this_property": ["Our DFT code, r²SCAN single point with density of states (7 atoms, 576 k-points, 3,136-point k-mesh for the density of states): 17 s on 16 vCPUs (AMD EPYC)."]}}